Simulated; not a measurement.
{"formula": "Ba4AuGa", "space_group": "P4/mmm", "property": "surface energy and work function", "of": {"face": "(1 0 1)", "termination": "2 Ba, with AuGa at 1.48 Å beneath it as cut"}, "method": {"name": "r²SCAN+rVV10 on a slab", "program": "dft", "known_error": "In our r²SCAN tests on four faces of Fe and Ni, work functions were 0.25 to 1.0 eV too low, and Fe's mean surface energy matched measurement; other magnets' are untested."}, "notes": ["The slab was started in the crystal's magnetic order, and no other was tried at the face.", "The surface stress is rough: in our test on one face of a metal, it went from 0.8 to 1.9 N/m with the mesh and the thickness.", "Layers, chains or molecules can stay where the learned potential left them, with forces under the limit, so the outer atoms' moves are unsure.", "The cut breaks 9.3 Ba–Ba (3.72 to 4.06 Å), 6.2 Ba–Au (3.42 Å) and 6.2 Ba–Ga (3.45 Å) bonds per nm², for the two new faces together.", "The slab is bare and stoichiometric. A learned potential (PET-OMat) chose its cut and starting positions, from which r²SCAN+rVV10 relaxed it, with its middle held. A reconstruction may have been missed, and no other thickness was tried.", "The values leave out spin–orbit coupling.", "The remaining notes are on the crystal's structure and ground state.", "r²SCAN+rVV10 can give a metal moments that are too large, or that the real one lacks, and can choose the wrong order."], "caution": "Some of these results are doubtful; see the notes after them.", "structure": {"cell": {"a": 4.055, "c": 15.345}, "sites": [["Ba", "2g", 0, 0, 0.375], ["Ba", "2h", 0.5, 0.5, 0.1213], ["Au", "1a", 0, 0, 0], ["Ga", "1d", 0.5, 0.5, 0.5]], "relaxed_in": "r²SCAN+rVV10", "starting_structure": "a calculated one from the Alexandria database", "slab": {"atoms": 18, "thickness_A": 11.8, "surface_cell": {"a": 4.06, "b": 15.87, "gamma": 90.0}}}, "values": {"surface_energy_J_per_m2": 0.65, "work_function_eV": 2.47, "tensile_surface_stress_averaged_over_directions_N_per_m": -0.1, "outer_atoms_move_out_from_slab_middle_A": {"Ba": {"least": 0.05, "greatest": 0.43}}}, "ground_state": {"method": "r²SCAN+rVV10", "program": "dft", "energy_above_hull_meV_per_atom": 15, "magnetic_order": "ferromagnetic"}, "notes_on_the_results": {"notes": ["Those differ slightly, which adds to the error of any difference between the runs, and can by itself fail a check.", "Relaxing moves Ba atoms by up to 2.7 Å, so the values are of a face that has rearranged, and may no longer end as it was cut.", "Another cut of this face gives 0.62 J/m²."]}, "run_times": {"this_property": ["The learned potential PET-OMat, first guess at the structure, which DFT may not use (6 atoms): 9 s on 4 vCPUs (AMD EPYC).", "The learned potential PET-OMat, screening and relaxations of candidate slabs, 3 runs (at most 96 atoms): from 40 s (1 face) to 2.5 min (14 faces) on 16 vCPUs (Intel Xeon), summing to 4.0 min.", "r²SCAN+rVV10 relaxation in a fixed cell, 7 runs (spin-polarised, cell with vacuum): from 8 s (6 atoms, 81 k-points, 4 steps) to 52 min (36 atoms, 18 k-points, 28 steps) on 16 vCPUs, summing to 2.0 h.", "r²SCAN+rVV10 single point, 10 runs: from 12 s (6 atoms, 980 k-points, spin-polarised) to 16 min (36 atoms, 28 k-points, spin-polarised, cell with vacuum) on 16 vCPUs, summing to 37 min.", "r²SCAN+rVV10 single point, 2 runs (36 atoms, 28 k-points, spin-polarised, cell with vacuum): 38 to 52 min each on 32 vCPUs (Intel Xeon).", "Together these used 90 vCPU-hours.", "These runs were for 5 cuts of its faces together."]}}